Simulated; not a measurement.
{"title": "On chlorinated monoclinic HfO₂(-111), with 9.2 Cl per nm², one Hf atom takes 4 CH₃COO in exchange for the surface's halide", "sort": "ligand exchange", "process": "A model of a step in thermal atomic layer etching. Materials and reagents are varied systematically, so this pair needn't be a known or workable etch.", "surface": "chlorinated monoclinic HfO₂(-111), with 9.2 Cl per nm². The reacting atom is one of the top Hf atoms, chosen for its bonds to Cl. As prepared it has 4 O and 3 Cl as neighbours, of which no Cl is terminal. But the starting surface here is a rebuilt form that a search found, 0.76 eV below the prepared one in r²SCAN+rVV10, in which the Hf atom has already come out onto the surface, 3.2 Å from its site, and has 5 Cl and 1 O as neighbours. Some O and Cl have also changed sites.", "notation": "Each energy is that of its equation's right side less the left, so it's negative where energy is released. What isn't in square brackets is a gas.", "series": [{"series": "On chlorinated monoclinic HfO₂(-111), with 9.2 Cl per nm², one Hf atom takes 4 of an anionic ligand in exchange for the surface's halide", "what_changes": "the ligand", "here": "CH₃COO"}, {"series": "On chlorinated monoclinic HfO₂(-111), with 9.2 Cl per nm², one Hf atom takes one CH₃COO after another", "what_changes": "their number", "here": 4}, {"series": "On chlorides, heavier halides and chlorinated surfaces, a metal atom takes as many CH₃COO as its valence", "what_changes": "the surface", "here": "chlorinated monoclinic HfO₂(-111), with 9.2 Cl per nm²"}], "method": {"slab": "The slab was cut from the bulk crystal, with 3 trilayers, of which the lowest is held. Some of the top layer's O were each exchanged for two Cl, at places that were sought with the learned potential PET-MAD and ranked in r²SCAN+rVV10. Its back has the same ending, which is held too. For this record DFT relaxed all but the 42 held atoms of the slab's 120 (Hf₃₆O₆₀Cl₂₄), in a periodic cell of 11.87 by 12.09 Å at 114° (1.31 nm²) that is 30 Å high.", "dft": "Plane-wave PAW DFT in our DFT code, with a cutoff of 570 eV (around which the plane waves fade out), the Γ point alone, Gaussian smearing of 0.02 eV and a dipole correction. Each gas is one molecule in a box, at the same cutoff. Structures were converged on r²SCAN+rVV10's own forces, to 0.03 eV/Å unless a doubt says otherwise, by our optimiser, in which a learned potential only chooses the next point. Each energy is then a single point with a search for lower electronic states, magnetic ones included. The values in HSE06-D3(BJ), rev-vdW-DF2, RPBE and ωB97M-V are such single points on r²SCAN+rVV10's structures, and not those methods' own minima or saddles. RPBE has no dispersion term, so can put a state that dispersion binds, as it does a large adsorbed molecule, far too high.", "search": "Each changed surface was searched with the potential PET-MAD-S 1.6, learned from r²SCAN without spin, with D3(BJ) added, in 288 to 768 relaxations from random starts, short hot dynamics, ligands placed anew and hops of anions. Only forms in which every ligand is whole and bonded to the reacting atom, and no other metal atom has moved by over 1.6 Å, were counted. Those counts include a deeper search, from new starts and with more moves of anions, for the starting surface, the surface with 3 CH₃COO on its Hf atom and 3 Cl fewer, the surface with 4 CH₃COO on its Hf atom and 4 Cl fewer and the surface without its Hf atom and 4 Cl. The prepared surface stays the start unless DFT puts another form over 0.1 eV lower. The vacancy was also searched without the limit on moves, which gained 0.1 eV at most. More starts were then made from these states' forms and their relatives' (with other ligands, or more or fewer, on this slab or a like one), and most were first relaxed and ranked with a second learned potential. Such a start led DFT to the given form of [the starting surface], [the surface with 3 CH₃COO on its Hf atom and 3 Cl fewer] and [the surface with 4 CH₃COO on its Hf atom and 4 Cl fewer]. This record's counts and times leave out that ranking, and the starts that weren't kept. Molecules' shapes and spins were searched with the learned potential OrbMol-v2. DFT relaxed the lowest one or few of each, and its own lowest is given. A lower form may exist."}, "known_errors": ["This sort missed our check against the temperatures at which chlorosilanes and TiCl₄ begin to etch fluoride powders, which tests only an order. Over 17 cases, the energy of an atom's whole removal from one flat face in r²SCAN+rVV10 put 28 of 38 like pairs (74%) in the measured order, where the mark was 75% and chance gives 50%. Those cases rest on seven slabs, and no other ligand or sort of surface was tested.", "A search with twice the effort and another seed led DFT to a form of one of the changed surfaces over 0.1 eV lower in 11 of 46 repeated cases (by up to 1.33 eV). Those repeats were made without any deeper search. On halides, slabs with 1.5 to 2.1 times the atoms changed 12 cases' energies by 0.076 eV on average (2.1% of their mean size), and by at most 0.22. VASP, on the same structures and where it found the same total moments, changed 26 cases' energies by 0.035 eV on average (1.3% of their mean size), and by at most 0.18. A finer k-mesh changed 24 cases' energies by 0.007 eV on average (0.2% of their mean size), and by at most 0.08.", "With two or more ligands on the atom, one search alone can miss a far lower form. ", "Molecules and crystals passed our check of the changes between like cases, against measured or tabulated enthalpies, which include the vibrations that these energies lack. r²SCAN+rVV10's mean errors, with their shares of the enthalpies' mean size, were 0.17 eV (5%) for 19 sublimations of halides, 0.10 eV (9%) for 13 gaseous dimers and adducts, 0.31 eV (33%) for 9 gas reactions that each exchange two to four F for Cl (half of it from InF₃ alone) and 0.33 eV (35%) for 4 reactions that form gaseous acetylacetonates. In the first two groups its values mostly lie above the enthalpies. On r²SCAN+rVV10's structures the four shares were 4, 8, 50 and 52% in HSE06-D3(BJ); 11, 10, 39 and 46% in rev-vdW-DF2; 43, 42, 41 and 53% in RPBE; 4, 5, 35 and 24% in ωB97M-V.", "Energies are electronic ones, extrapolated to no smearing, with no zero-point, thermal or entropy terms and no spin–orbit coupling. They hold for this slab and coverage, and the slab's size wasn't varied for this case.", "These are differences between minima. No barrier was calculated, nor any decomposition of the ligands, and each gas is the one written molecule, though some would condense or form larger ones."], "doubts": ["Its Cl are crowded, as close as about 3 Å, so taking one off also releases strain.", "Some of these results are doubtful; see the notes after them."], "values": [{"quantity": "energy to take up the last ligand from its acid", "definition": "[the surface with 3 CH₃COO on its Hf atom and 3 Cl fewer] + CH₃COOH → [the surface with 4 CH₃COO on its Hf atom and 4 Cl fewer] + HCl", "eV": {"r²SCAN+rVV10": -0.21, "HSE06-D3(BJ)": -0.08, "rev-vdW-DF2": -0.05, "ωB97M-V": -0.32}}, {"quantity": "energy for the atom to leave with its ligands", "definition": "[the surface with 4 CH₃COO on its Hf atom and 4 Cl fewer] → [the surface without its Hf atom and 4 Cl] + Hf(CH₃COO)₄", "eV": {"r²SCAN+rVV10": 3.87, "HSE06-D3(BJ)": 3.93, "rev-vdW-DF2": 3.14, "RPBE": -0.57, "ωB97M-V": 4.33}, "agreement": "The 4 methods with dispersion agree on the sign, and span 1.19 eV, or 31% of r²SCAN+rVV10's value. RPBE, without dispersion, has the opposite sign to r²SCAN+rVV10."}, {"quantity": "energy for the atom to leave as its plain halide", "definition": "[the starting surface] → [the surface without its Hf atom and 4 Cl] + HfCl₄", "eV": {"r²SCAN+rVV10": 2.27, "HSE06-D3(BJ)": 2.53, "rev-vdW-DF2": 1.85, "RPBE": 0.02, "ωB97M-V": 2.51}, "agreement": "The 4 methods with dispersion agree on the sign, and span 0.68 eV, or 30% of r²SCAN+rVV10's value."}, {"quantity": "energy of the whole removal from this site", "definition": "[the starting surface] + 4 CH₃COOH → [the surface without its Hf atom and 4 Cl] + Hf(CH₃COO)₄ + 4 HCl", "eV": {"r²SCAN+rVV10": 1.75, "HSE06-D3(BJ)": 2.39, "rev-vdW-DF2": 1.55, "ωB97M-V": 1.89}}], "notes": ["With 3 CH₃COO, 1 of the surface's own O has changed site. That state's energy includes this, on which the methods can differ much.", "With 3 CH₃COO, the Hf atom has moved 4.1 Å from its place in the rebuilt surface.", "With 4 CH₃COO, 1 of the surface's own O has changed site. That state's energy includes this, on which the methods can differ much.", "With 4 CH₃COO, the Hf atom has moved 4.0 Å from its place in the rebuilt surface.", "Around the vacancy, 1 of the surface's own O has changed site. That state's energy includes this, on which the methods can differ much."], "states": {"about": "All of these are r²SCAN+rVV10's, unless a key names another method. An atom's number is its place in the cell, and a bonded neighbour is any atom within about 1.3 times the sum of the covalent radii. A slab's gap and edges are those of the whole thin slab at its k-points, surface states and underside included, so they aren't the material's own. Where a molecule has no bound empty level, its LUMO is a state of its box. The dipole is the whole cell's, and is positive where its positive end is on top. Numbers differ from state to state. Positions are those of the reacting atom, its ligands and their bonded neighbours, or of the atoms around a vacancy, with the vacuum along +z.", "each": [{"state": "the starting surface", "formula": "Hf₃₆O₆₀Cl₂₄", "other_starts_relaxed_by_dft_lie_higher_by_eV": [0.72, 0.72, 0.75, 0.76], "bonded_neighbours_Å": {"Hf107": "O104 2.06, Cl109 2.29, Cl110 2.34, Cl120 2.50, Cl114 2.52, Cl116 2.86"}, "bonds_that_tie_it_to_the_surface_Å": {"Hf107": [2.06, 2.5, 2.52, 2.86]}, "bader_charges_e": {"Hf107": 2.5}, "gap_eV": {"r²SCAN+rVV10": 3.55, "HSE06-D3(BJ)": 4.51}, "band_edges_from_the_vacuum_eV": {"r²SCAN+rVV10": {"highest_filled": -7.9, "lowest_empty": -4.36}, "HSE06-D3(BJ)": {"highest_filled": -8.5, "lowest_empty": -4.0}}, "dipole_e_Å": -0.1, "positions_Å": "O104 6.71 9.08 15.71; Hf107 6.29 8.54 17.65; Cl109 7.94 8.76 19.23; Cl110 4.61 7.65 19.00; Cl114 7.03 6.25 16.92; Cl116 3.93 8.69 16.04; Cl120 5.54 10.93 17.63"}, {"state": "the surface with 3 CH₃COO on its Hf atom and 3 Cl fewer", "formula": "Hf₃₆C₆H₉O₆₆Cl₂₁", "other_starts_relaxed_by_dft_lie_higher_by_eV": [0.24, 0.46, 0.67, 1.63, 1.63, 1.73, 1.74], "bonded_neighbours_Å": {"Hf107": "O97 2.06, O121 2.12, O135 2.31, O128 2.32, Cl117 2.39, Cl115 2.44, Cl110 2.61"}, "bonds_that_tie_it_to_the_surface_Å": {"Hf107": [2.06, 2.61]}, "ligands'_bonds_to_metal_atoms_Å": ["CH₃COO: O118–Hf89 2.08, O121–Hf107 2.12", "CH₃COO: O125–Hf88 2.24, O125–Hf101 2.18, O128–Hf107 2.32", "CH₃COO: O132–Hf102 2.15, O135–Hf95 2.39, O135–Hf107 2.31"], "rise_from_its_starting_place_Å": 0.17, "bader_charges_e": {"Hf107": 2.65, "O118": -1.31, "O121": -1.28, "O125": -1.32, "O128": -1.28, "O132": -1.28, "O135": -1.29, "sum over the ligands": -2.15}, "gap_eV": {"r²SCAN+rVV10": 3.5, "HSE06-D3(BJ)": 4.48}}, {"state": "the surface with 4 CH₃COO on its Hf atom and 4 Cl fewer", "formula": "Hf₃₆C₈H₁₂O₆₈Cl₂₀", "other_starts_relaxed_by_dft_lie_higher_by_eV": [0.06, 0.38, 0.39, 2.95, 3.04, 3.05, 3.24], "bonded_neighbours_Å": {"Hf107": "O97 2.01, O117 2.08, O124 2.12, O141 2.18, O138 2.29, O131 2.29, Cl114 2.43, C139 2.61"}, "bonds_that_tie_it_to_the_surface_Å": {"Hf107": [2.01]}, "ligands'_bonds_to_metal_atoms_Å": ["CH₃COO: O117–Hf107 2.08, O120–Hf89 2.11", "CH₃COO: O124–Hf107 2.12, O127–Hf88 2.22, O127–Hf101 2.27", "CH₃COO: O131–Hf95 2.35, O131–Hf107 2.29, O134–Hf102 2.23", "CH₃COO: O138–Hf100 2.40, O138–Hf107 2.29, C139–Hf107 2.61, O141–Hf107 2.18"], "rise_from_its_starting_place_Å": -0.03, "bader_charges_e": {"Hf107": 2.73, "O117": -1.27, "O120": -1.3, "O124": -1.29, "O127": -1.32, "O131": -1.31, "O134": -1.27, "O138": -1.29, "O141": -1.25, "sum over the ligands": -2.84}, "gap_eV": {"r²SCAN+rVV10": 3.34, "HSE06-D3(BJ)": 4.36}, "band_edges_from_the_vacuum_eV": {"r²SCAN+rVV10": {"highest_filled": -6.44, "lowest_empty": -3.1}, "HSE06-D3(BJ)": {"highest_filled": -7.04, "lowest_empty": -2.68}}, "dipole_e_Å": 1.0, "positions_Å": "Hf88 2.16 9.04 14.37; Hf89 7.82 5.38 14.54; Hf95 1.98 5.70 14.62; O97 3.71 5.02 15.64; Hf100 4.51 3.25 14.84; Hf101 5.21 10.79 15.04; Hf102 -1.07 6.91 14.90; Hf107 3.81 5.36 17.62; Cl114 3.11 6.20 19.79; O117 5.74 5.80 18.27; C118 6.85 5.87 17.65; C119 8.07 6.18 18.44; O120 6.89 5.75 16.40; H121 8.97 5.89 17.89; H122 8.10 7.27 18.59; H123 8.02 5.71 19.41; O124 3.85 7.34 16.87; C125 3.76 8.57 17.00; C126 3.59 9.19 18.33; O127 3.75 9.29 15.90; H128 2.83 8.61 18.86; H129 3.36 10.24 18.27; H130 4.52 9.05 18.89; O131 1.66 5.77 16.95; C132 0.50 5.96 17.52; C133 0.21 5.28 18.83; O134 -0.40 6.64 17.00; H135 0.96 4.55 19.10; H136 -0.77 4.82 18.74; H137 0.15 6.04 19.61; O138 4.94 3.41 17.20; C139 4.20 2.82 18.09; C140 4.62 1.55 18.70; O141 3.18 3.46 18.48; H142 3.76 0.92 18.90; H143 5.09 1.80 19.66; H144 5.36 1.05 18.09"}, {"state": "CH₃COOH", "formula": "C₂H₄O₂", "bonded_neighbours_Å": {"H1": "O2 0.97"}, "bader_charges_e": {"H1": 0.59, "O5": -1.23}}, {"state": "HCl", "formula": "HCl", "bonded_neighbours_Å": {"H1": "Cl2 1.28"}, "bader_charges_e": {"H1": 0.29, "Cl2": -0.29}}, {"state": "the surface without its Hf atom and 4 Cl", "formula": "Hf₃₅O₆₀Cl₂₀", "other_starts_relaxed_by_dft_lie_higher_by_eV": [0.0, 0.34, 0.34, 0.5], "bonded_neighbours_Å": {"Cl115": "Hf94 2.48, Hf101 2.60", "O104": "Hf88 1.93, Hf101 1.98", "Hf101": "O104 1.98, O98 1.98, O77 2.00, O93 2.15, O87 2.29, Cl115 2.60", "Hf94": "O99 2.06, O85 2.11, O82 2.12, O93 2.16, O73 2.22, Cl115 2.48, Cl111 2.68", "Cl108": "Hf59 2.53, Hf89 2.55", "Cl109": "Hf95 2.54, Hf100 2.62", "Hf89": "O105 2.04, O80 2.05, O85 2.20, O83 2.25, O71 2.34, Cl114 2.38, Cl108 2.55", "Hf88": "O104 1.93, O84 2.08, O92 2.14, O79 2.20, O72 2.24, O87 2.26, Cl113 2.69"}, "gap_eV": {"r²SCAN+rVV10": 3.48, "HSE06-D3(BJ)": 4.45}, "dipole_e_Å": 0.34, "positions_Å": "Hf88 2.24 9.04 14.48; Hf89 7.80 5.41 14.71; Hf94 8.46 9.37 14.71; Hf101 5.12 10.62 14.81; O104 3.85 9.27 15.52; Cl108 5.81 6.82 13.96; Cl109 3.71 5.14 16.27; Cl115 6.57 9.03 16.29"}, {"state": "Hf(CH₃COO)₄", "formula": "HfC₈H₁₂O₈", "bonded_neighbours_Å": {"Hf1": "8 O at 2.19 to 2.20, C24 2.56, C3 2.56, C17 2.56, C10 2.56"}, "bader_charges_e": {"Hf1": 2.75, "O2": -1.23, "O5": -1.25, "O9": -1.23, "O12": -1.25, "O16": -1.25, "O19": -1.23, "O23": -1.25, "O26": -1.24}, "homo_lumo_gap_eV": {"r²SCAN+rVV10": 5.31, "HSE06-D3(BJ)": 6.68}, "positions_Å": "Hf1 10.14 10.74 9.04; O2 9.02 11.49 7.31; C3 8.98 12.65 7.80; C4 8.26 13.76 7.12; O5 9.54 12.84 8.94; H6 8.78 14.70 7.29; H7 7.26 13.84 7.55; H8 8.16 13.55 6.05; O9 9.60 10.96 11.16; C10 8.44 10.50 10.94; C11 7.44 10.32 12.03; O12 8.15 10.16 9.74; H13 7.29 9.26 12.19; H14 6.49 10.75 11.72; H15 7.79 10.78 12.95; O16 11.87 11.12 7.76; C17 12.54 11.58 8.75; C18 13.92 12.10 8.55; O19 11.99 11.59 9.88; H20 13.84 13.16 8.28; H21 14.42 11.58 7.74; H22 14.49 12.03 9.48; O23 11.01 8.85 9.74; C24 10.61 8.25 8.68; C25 10.93 6.81 8.46; O26 9.97 8.92 7.83; H27 11.80 6.76 7.80; H28 11.17 6.32 9.39; H29 10.10 6.33 7.95"}, {"state": "HfCl₄", "formula": "HfCl₄", "bonded_neighbours_Å": {"Hf1": "Cl5 2.30, Cl4 2.30, Cl2 2.30, Cl3 2.30"}, "bader_charges_e": {"Hf1": 2.39, "Cl5": -0.6}}]}, "notes_on_the_results": {"doubts": ["In the surface with 3 CH₃COO on its Hf atom and 3 Cl fewer the ligands come within 2.6 Å of their periodic images, so its energy is that of a crowded layer.", "In the surface with 4 CH₃COO on its Hf atom and 4 Cl fewer the ligands come within 2.5 Å of their periodic images, so its energy is that of a crowded layer."]}, "run_times": ["r²SCAN+rVV10 relaxation in our DFT code, with the learned potential PET-MAD choosing the steps, 33 runs (115 to 144 atoms): 49 to 646 s each on 16 vCPUs (AMD EPYC, AMD EPYC 9755, Intel Xeon).", "r²SCAN+rVV10 single point in our DFT code, with a search for lower electronic states, 33 runs (115 to 144 atoms): 109 to 649 s each on 16 vCPUs (AMD EPYC, AMD EPYC 9755, Intel Xeon, Intel Xeon Platinum 8259CL).", "search for low forms with the learned potential PET-MAD and D3(BJ), 10 runs (115 to 144 atoms): 1,107 to 6,897 s each on 16 vCPUs (AMD EPYC, Intel Xeon).", "search for low forms with the learned potential PET-MAD and D3(BJ), 3 runs (115 to 120 atoms): 1,703 to 2,134 s each on 32 vCPUs (AMD EPYC, Intel Xeon).", "rev-vdW-DF2 single point in our DFT code, with a search for lower electronic states, 5 runs (115 to 144 atoms): 59 to 217 s each on 16 vCPUs (AMD EPYC, AMD EPYC 9755).", "RPBE single point in our DFT code, with a search for lower electronic states, 5 runs (115 to 144 atoms): 42 to 152 s each on 16 vCPUs (AMD EPYC, AMD EPYC 9755).", "HSE06-D3(BJ) single point in our DFT code, with a search for lower electronic states, 3 runs (120 to 144 atoms): 22 to 26 s each on one H100.", "ωB97M-V single point in our DFT code, with a search for lower electronic states, 3 runs (120 to 144 atoms): 77 to 95 s each on one H100.", "search for a molecule's low forms with the learned potential OrbMol-v2, 4 runs (2 to 29 atoms): 9 to 193 s each on 8 vCPUs (AMD EPYC, Intel Xeon).", "r²SCAN+rVV10 relaxation of a molecule in our DFT code, with the learned potential OrbMol-v2 choosing the steps, 4 runs (2 to 29 atoms): 13 to 107 s each on 16 vCPUs (AMD EPYC).", "r²SCAN+rVV10 single point of a molecule in our DFT code, with a search for lower electronic states, 3 runs (2 to 8 atoms): 37 to 41 s each on 8 vCPUs (AMD EPYC).", "rev-vdW-DF2 single point of a molecule in our DFT code, with a search for lower electronic states, 3 runs (2 to 8 atoms): 21 to 25 s each on 8 vCPUs (AMD EPYC).", "RPBE single point of a molecule in our DFT code, with a search for lower electronic states, 3 runs (2 to 8 atoms): 9 to 12 s each on 8 vCPUs (AMD EPYC).", "HSE06-D3(BJ) single point of a molecule in our DFT code, with a search for lower electronic states, 2 runs (2 to 8 atoms): 17 to 28 s each on 8 vCPUs (AMD EPYC).", "ωB97M-V single point of a molecule in our DFT code, with a search for lower electronic states, 2 runs (2 to 8 atoms): 60 to 117 s each on 8 vCPUs (AMD EPYC).", "HSE06-D3(BJ) single point in our DFT code, with a search for lower electronic states (115 atoms): 23 s on one H200.", "ωB97M-V single point in our DFT code, with a search for lower electronic states (115 atoms): 60 s on one H200.", "r²SCAN+rVV10 single point of a molecule in our DFT code, with a search for lower electronic states (29 atoms): 76 s on 16 vCPUs (AMD EPYC).", "rev-vdW-DF2 single point of a molecule in our DFT code, with a search for lower electronic states (29 atoms): 65 s on 16 vCPUs (AMD EPYC).", "RPBE single point of a molecule in our DFT code, with a search for lower electronic states (29 atoms): 38 s on 16 vCPUs (AMD EPYC).", "HSE06-D3(BJ) single point of a molecule in our DFT code, with a search for lower electronic states (29 atoms): 16 s on one H200.", "ωB97M-V single point of a molecule in our DFT code, with a search for lower electronic states, 2 runs (5 to 29 atoms): 16 to 49 s each on one H200.", "HSE06-D3(BJ) single point of a molecule in our DFT code, with a search for lower electronic states (5 atoms): 12 s on one H100.", "HSE06-D3(BJ) single point in our DFT code, with a search for lower electronic states (115 atoms): 547 s on 16 vCPUs (AMD EPYC).", "ωB97M-V single point in our DFT code, with a search for lower electronic states (115 atoms): 2,744 s on 16 vCPUs (AMD EPYC)."]}